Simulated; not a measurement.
{"material": "amorphous Hf₇₀Y₃₀ oxynitride with 40% N", "nominal_atomic_percent": {"Hf": 27.54, "N": 24.26, "O": 36.39, "Y": 11.8}, "how_its_cells_were_made": "The learned potential PET-MAD-S 1.6 cooled 6 melts of about 100 atoms (starting temperature 4400 to 4500 K) at 97 to 290 K/ps, with its pressure corrected to DFT's, to 45% of their starting temperature, and then to 300 K in a few ps. VASP, in r²SCAN+rVV10 without spin, then relaxed each glass's atoms and volume at 0 K. Springs kept the hot anions from pairing. So fast a quench leaves more disorder than a real glass has, and the composition may really crystallise or unmix.", "cell": "Number 2 of 6. One cell's values scatter about the glass's.", "atoms_in_the_cell": {"Hf": 27, "N": 24, "O": 36, "Y": 12}, "structure": {"method": "A learned potential's quench, last relaxed in r²SCAN+rVV10 by our DFT code.", "cubic_cell_side_angstrom": 11.063, "positions_angstrom": {"Hf": [[4.28, 1.13, 7.12], [10.9, 0.07, 9.28], [8.9, 11.06, 1.03], [2.46, 6.62, 8.49], [9.15, 10.15, 6.13], [6.11, 9.43, 6.81], [4.61, 6.49, 5.8], [4.89, 2.33, 0.77], [0.77, 10.4, 3.1], [6.03, 10.29, 1.13], [4.23, 3.21, 4.5], [7.49, 4.93, 10.05], [2.83, 9.52, 7.08], [4.87, 8.44, 9.32], [7.66, 6.63, 7.32], [10.58, 7.46, 8.17], [2.54, 5.1, 0.09], [7.04, 3.66, 6.37], [0.4, 8.18, 0.12], [8.33, 7.94, 10.39], [7.02, 8.22, 3.84], [9.77, 2.2, 4.0], [9.61, 8.4, 2.53], [2.31, 2.23, 9.58], [9.8, 5.24, 1.38], [9.83, 2.08, 7.26], [0.42, 8.15, 5.25]], "N": [[9.83, 7.28, 0.77], [10.69, 10.01, 1.34], [3.98, 6.39, 9.95], [4.29, 2.12, 8.91], [4.45, 10.32, 5.91], [0.76, 5.03, 1.11], [0.16, 2.33, 8.77], [3.04, 2.4, 5.94], [10.82, 2.96, 5.73], [2.22, 4.31, 9.25], [8.96, 6.45, 8.99], [7.12, 6.53, 0.09], [0.54, 1.31, 3.49], [9.66, 8.04, 6.45], [8.56, 6.87, 3.42], [5.14, 10.34, 8.51], [7.9, 9.49, 2.14], [10.46, 9.03, 9.54], [6.47, 5.07, 7.94], [2.88, 2.94, 0.49], [1.72, 9.84, 5.14], [6.41, 7.51, 5.78], [9.17, 4.21, 10.9], [10.56, 0.15, 7.21]], "O": [[8.01, 3.36, 4.59], [8.58, 5.02, 6.49], [6.78, 1.04, 0.53], [5.03, 2.41, 2.81], [2.59, 10.35, 2.38], [4.87, 8.86, 0.26], [9.24, 0.68, 10.17], [10.14, 9.63, 4.31], [2.51, 4.17, 3.89], [2.41, 0.31, 7.65], [7.73, 10.44, 7.54], [4.19, 7.85, 7.36], [5.74, 2.04, 5.76], [1.39, 7.96, 7.12], [5.34, 7.83, 2.94], [4.39, 0.41, 0.55], [7.51, 9.84, 10.66], [10.18, 3.93, 2.95], [3.28, 7.3, 4.6], [0.92, 6.69, 9.85], [3.66, 5.41, 1.75], [2.77, 8.81, 9.2], [7.85, 2.43, 7.8], [5.37, 4.67, 5.22], [8.81, 1.0, 5.37], [5.54, 10.59, 3.03], [1.53, 0.4, 10.32], [3.37, 5.42, 7.03], [0.57, 8.07, 3.16], [7.27, 9.92, 5.05], [2.21, 7.87, 1.02], [0.59, 6.07, 4.81], [5.85, 3.84, 10.74], [6.74, 8.06, 8.55], [8.62, 1.21, 2.6], [0.46, 5.63, 7.61]], "Y": [[10.93, 4.5, 9.43], [9.54, 5.27, 4.66], [2.04, 6.39, 2.95], [1.51, 4.38, 6.11], [1.39, 3.08, 2.29], [4.57, 4.34, 8.83], [6.87, 0.93, 4.08], [3.84, 9.47, 3.91], [2.85, 10.03, 0.23], [5.13, 6.74, 1.03], [7.04, 0.59, 9.27], [1.28, 1.02, 5.79]]}}, "density": {"method": "The volume that VASP's r²SCAN+rVV10 gave after the learned potential's quench.", "known_error": "It was 4% from the measured density (root mean square) in 45 oxide glasses and dense films.", "g_per_cm3": 8.34}, "thermal_conductivity": {"method": "Calculated by the harmonic theory of Allen and Feldman, in r²SCAN+rVV10 without spin, by our plane-wave PAW DFT code. That relaxed the cell's atoms again at its volume, to 0.003 eV/Å, and found its force constants by perturbation theory, at 500 eV and Γ. They were interpolated to 4×4×4 wavevectors, with the long-ranged forces of the Born charges. A mode's diffusivity sums its couplings to the others by the heat flux, and we gave that sum's delta function a Gaussian's standard deviation of 1.1 meV, which is four spacings of the lower half of the modes. The modes have Bose–Einstein statistics, and the structure is frozen at every temperature. Anharmonicity, the long free paths of sound waves, any electrons' heat and a film's interfaces are left out.", "known_error": "It usually reads low, and it failed its check on films. For about 55 bulk oxide glasses at room temperature, it gave a median 0.8 of the measured value, and 0.65 to 1.1 for eight in ten. About a quarter of those were measured as diffusivities, which we multiplied by our own heat capacities. For 19 oxide and nitride films the median was 0.8 too, but that range was 0.5 to 1.6, and it predicted the changes between one laboratory's films no better than assuming none. In–Zn and In–Ga–Zn oxides read 0.45 to 0.75, and no oxide of Hf or Zr could be checked. Other temperatures are nearly unchecked, and the cold values can be much lower still, as Si₃N₄'s was at 100 K.", "at_300_k_w_per_m_k": 0.738, "along_x_y_and_z_at_300_k_w_per_m_k": [0.74, 0.728, 0.745], "by_temperature_w_per_m_k": {"100 K": 0.387, "150 K": 0.519, "200 K": 0.617, "250 K": 0.688, "300 K": 0.738, "400 K": 0.8, "500 K": 0.834, "600 K": 0.854}}, "dielectric_response": {"method": "Perturbation theory in r²SCAN+rVV10 by our DFT code, on a shifted 2×2×2 mesh, with the ions' part from the harmonic modes at Γ. One soft mode can dominate that part in a cell.", "known_error": "These weren't themselves checked against measurements. In 356 oxide cells both constants were a median 2% above those of a method in VASP, whose static constant erred by about 25% against measured oxides. That one was 1.6 to 1.8 times too high for five of nine films with much La or Zr, and only 0.4 to 0.6 of the four highest measured constants, those of Nb₂O₅, SrTa₂O₆, LaLuO₃ and a bismuth borate.", "electronic_dielectric_constant": 5.32, "static_dielectric_constant": 22.3, "mean_born_charges_e": {"Hf": 4.59, "N": -3.15, "O": -2.64, "Y": 3.91}}, "notes_on_the_results": {"remarks": ["1 of the 6 melts showed Bragg peaks at first, and ended amorphous only when cooled again, faster."]}, "run_times": ["r²SCAN+rVV10 relaxation, perturbation theory with a field and Allen–Feldman sums in our DFT code (99 atoms): 866 s on 16 vCPUs (AMD EPYC)."]}